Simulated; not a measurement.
{"formula": "Sr3Pt4Sb4", "space_group": "Immm", "property": "Mössbauer parameters", "of": {"nucleus": "121Sb"}, "method": {"name": "r²SCAN+rVV10", "program": "dft", "known_error": "In our tests its isomer shifts missed 16 measured ones by 0.5 mm/s on average, and its quadrupole couplings missed 83 measured ones of various elements, three of them Sb's, by 10% in the median."}, "notes": ["The parameters are for atoms at rest. Velocities are for the γ ray of 37.13 keV. The coupling is eQVzz, for the ground level's tabulated quadrupole moment Q of −543 mb (Stone, IAEA, INDC(NDS)-0833, 2021). A site's number counts its element's sites in the structure's order.", "The isomer shift is against InSb, from the density at the nucleus by a straight line that is fitted to the measured shifts of 16 sites. In our tests that line put InSb itself at +0.47 mm/s, and not at zero. How well it ranks similar crystals hasn't been tested.", "Spin–orbit coupling is left out, which can move the gradients at and beside Pt and Sb. In our tests it moved some heavy elements' by next to nothing, and Bi's in Bi₂Se₃ by over half.", "Where the asymmetry is near 1, the signs and Vzz's axis say little."], "caution": "Some of these results are doubtful; see the notes after them.", "values": {"sites": {"Sb1": {"isomer_shift_mm_per_s": 1.15, "quadrupole_coupling_mm_per_s": -11.89, "Vzz_1e21_V_per_m2": 27.1, "asymmetry": 0.16, "Vzz_axis": "along c"}, "Sb2": {"isomer_shift_mm_per_s": 1.88, "quadrupole_coupling_mm_per_s": -1.12, "Vzz_1e21_V_per_m2": 2.56, "asymmetry": 0.84, "Vzz_axis": "along b"}}, "mean_isomer_shift_mm_per_s": 1.51}, "structure": {"cell": {"a": 4.554, "b": 4.617, "c": 26.234}, "sites": [["Sr", "2a", 0, 0, 0], ["Sr", "4j", 0.5, 0, 0.3491], ["Pt", "4i", 0, 0, 0.2498], ["Pt", "4j", 0.5, 0, 0.0986], ["Sb", "4i", 0, 0, 0.4447], ["Sb", "4j", 0.5, 0, 0.1974]], "relaxed_in": "r²SCAN+rVV10", "starting_structure": "a calculated one from the Alexandria database"}, "ground_state": {"method": "r²SCAN+rVV10", "program": "dft", "energy_above_hull_meV_per_atom": 34, "magnetic_order": "none"}, "notes_on_the_results": {"notes": ["At Sb2, a coarser mesh of k-points changes the quadrupole coupling by 0.12 mm/s.", "By Löwdin's projections, Sb1's valence shell holds 1.50 s and 3.62 p electrons, of which the p orbital along the axis of Vzz holds 1.00 electrons, and the two across it 1.31 each on average; Sb2's valence shell holds 1.50 s and 3.46 p electrons, of which the p orbital along the axis of Vzz holds 1.15 electrons, and the two across it 1.16 each on average. These counts move charge from anions to cations, so they compare only between sites with like neighbours, and to about 0.03 electron. In our tests such counts followed large changes of a gradient, but not always those of about 10%. In a few test crystals an s electron was worth about −19 mm/s of shift, and a p electron +1."]}, "run_times": {"this_property": ["r²SCAN+rVV10 single point with electric field gradients, 2 runs (11 atoms): 17 s (324 k-points) and 21 s (675 k-points) on 16 vCPUs (AMD EPYC).", "r²SCAN+rVV10 single point (11 atoms, 324 k-points): 21 s on 16 vCPUs (AMD EPYC).", "Together these used 16 vCPU-minutes."]}}